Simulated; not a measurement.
{"formula": "UTiCl6", "space_group": "C2/m", "property": "effective masses", "method": {"name": "r²SCAN+U+rVV10 without spin–orbit coupling or phonons, as the bare bands' conductivity masses, averaged over each edge's carriers at 300 K", "program": "The DFT code and BoltzTraP2 26.3.1", "known_error": "We have no test on magnets or on f bands, whose masses depend strongly on the functional and the U."}, "notes": ["A carrier's mass is the harmonic mean over directions.", "The distance to the next band is the least at one k-point, among the states within 0.1 eV of the edge.", "The masses are averaged over magnetic domains.", "The moments are held in their order, which a real crystal may have lost at 300 K. Another order, even of nearly the same energy, can halve or double a heavy mass.", "Values are capped at 50 mₑ. A heavier mass is only rough, and the interpolation's noise can make it far too light.", "The magnetic cell is 4 times as large as the crystal's primitive cell. That folds the bands, so the next band can be the same one, brought from another wavevector.", "These masses can depend strongly on the U, and with the same U two codes differed by a quarter in one of our tests. Real carriers in such a crystal may hop as small polarons, which are left out.", "In reality an actinide's 5f bands are much changed by spin–orbit coupling and by correlation, which are left out, so the figures for any edge that is made of them are only a rough guide.", "The remaining notes are on the crystal's structure and ground state.", "A partly filled 5f shell has several states in r²SCAN, and a calculation can end in one that is up to 0.1 eV per atom above the lowest, with another gap and another ranking of the magnetic orders. In our tests against measurement, r²SCAN bound uranium's fluorides and chlorides too strongly, by 0.06 to 0.24 eV per atom, and most at its highest valences.", "The ground state's moments on uranium are the spins alone, without the orbital moments that spin–orbit coupling brings. The real moments on uranium, and their order, may be quite different, or they may vanish.", "r²SCAN puts the filled 5f levels of uranium too high and the empty ones too low, so the real gap may be much wider than r²SCAN's, as it was by 1.5 to 2 eV in our tests of three dioxides.", "r²SCAN+U+rVV10 can choose the wrong magnetic order, or give one to a crystal that really has none."], "caution": "Some of these results are doubtful; see the notes after them.", "structure": {"cell": {"a": 6.427, "b": 10.948, "c": 6.347, "beta": 108.01}, "sites": [["U", "2a", 0, 0, 0], ["Ti", "2d", 0, 0.5, 0.5], ["Cl", "4i", 0.2527, 0, 0.7372], ["Cl", "8j", 0.2303, 0.3383, 0.741]], "relaxed_in": "r²SCAN+U+rVV10 (U = 1.4 eV on Ti)", "starting_structure": "a calculated one from the Alexandria database"}, "values": {"electron_mass_mₑ": 1.3, "electron_masses_by_direction_mₑ": {"along [101]": 0.42, "along [10−1]": "over 50", "along b": "over 50"}, "electron_mass_within_layers_mₑ": 0.84, "electron_density_of_states_mass_mₑ": 6.8, "effective_density_of_conduction_states_at_300_K_per_cm3": 4.5e+20, "distance_to_the_next_conduction_band_of_its_spin_eV": 0.0, "hole_mass_mₑ": 1.7, "hole_masses_by_direction_mₑ": {"along [101]": 0.57, "along [10−1]": "over 50", "along b": "over 50"}, "hole_mass_within_layers_mₑ": 1.1, "hole_density_of_states_mass_mₑ": 4.9, "effective_density_of_valence_states_at_300_K_per_cm3": 2.7e+20, "distance_to_the_next_valence_band_of_its_spin_eV": 0.0}, "ground_state": {"method": "r²SCAN+U+rVV10", "program": "dft", "energy_above_hull_meV_per_atom": 77, "magnetic_order": "antiferromagnetic"}, "notes_on_the_results": {"notes": ["Electrons: 0.42 mₑ along [101], 670 along [10−1] and 1200 along b, with a harmonic mean of 1.26. Within the layers the mass runs from 0.42 mₑ along [101] to 670 along [10−1], with a harmonic mean of 0.84, or 0.83 with the heavier counted as 50. Their density-of-states mass, with all bands and valleys, is 6.82 mₑ. Two bands of one spin meet at the edge, to within 5 meV.", "Holes: 0.57 mₑ along [101], 55 along [10−1] and 72 along b, with a harmonic mean of 1.68. Within the layers the mass runs from 0.57 mₑ along [101] to 55 along [10−1], with a harmonic mean of 1.13. Their density-of-states mass, with all bands and valleys, is 4.89 mₑ. At the edge's own wavevector, the next band of its spin lies 0.05 eV lower. Among the states within 0.1 eV of the edge, that vertical distance falls to zero.", "The gap of these bands, 0.39 eV, is well under HSE06's, 0.96, so their edges may be other states than the real ones, or have other shapes.", "The real crystal may be a metal, without these band edges.", "The remaining notes are on the crystal's structure and ground state.", "The ground state's band edges weren't searched for again with spin–orbit coupling, so its gap with that may be too wide."]}, "run_times": {"this_property": ["r²SCAN+U+rVV10 single point with band energies, 7 runs (32 atoms, 60 k-points, spin-polarised): from 31 min (bands at 1 k-point) to 56 min (bands at 320 k-points) on 16 vCPUs (Intel Xeon), summing to 4.7 h.", "BoltzTraP2, band interpolation and Boltzmann transport (32 atoms, 20 bands, 675 irreducible k-points): 40 s on 4 vCPUs (AMD EPYC).", "Together these used 74 vCPU-hours."]}}